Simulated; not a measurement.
{"formula": "Zn2GaCr3Te8", "space_group": "R-3m", "property": "Bader charges", "method": {"name": "r²SCAN+rVV10, with Bader's analysis of the density", "program": "our DFT code", "known_error": "In our tests on over 100 crystals, our DFT code's and VASP's mean charges of an element differed by 0.01 e in the median, and by about 0.3 e at most, in perchlorates, where our DFT code's match a calculation with all the electrons."}, "notes": ["Sites are numbered by element in the order of the structure's list, and are given only where an element's atoms differ by 0.05 e or more.", "A Bader charge is not an oxidation state: in a salt it's usually smaller, and in an alloy it also counts how the atoms share the space.", "Our own script averages the atoms' charges, and gives any maximum of the density on a bond between two like atoms of a non-metal or metalloid to those atoms.", "Electrons between the atoms, as in an electride, count as an atom's unless the density has a maximum there.", "The values leave out spin–orbit coupling.", "The remaining notes are on the crystal's structure and ground state.", "The ground state's band edges weren't searched for again with spin–orbit coupling, so its gap with that may be too wide. The ground state's two gaps alone don't show whether spin–orbit coupling has inverted the bands.", "r²SCAN+rVV10 can give a metal moments that are too large, or that the real one lacks, and can choose the wrong order."], "caution": "The crystal's structure or ground state is in some doubt; see the notes after the results.", "values": {"mean_charges_e": {"Zn": 0.58, "Ga": 0.78, "Cr": 1.04, "Te": -0.63}, "charges_of_unlike_sites_e": {"Te1": -0.67, "Te2": -0.62}, "mean_basin_volumes_Å3": {"Zn": 17.3, "Ga": 14.4, "Cr": 12.2, "Te": 35.5}}, "structure": {"cell": {"a": 8.078, "c": 19.641}, "sites": [["Zn", "6c", 0, 0, 0.377], ["Ga", "3a", 0, 0, 0], ["Cr", "9d", 0.5, 0, 0.5], ["Te", "6c", 0, 0, 0.2417], ["Te", "18h", 0.156, 0.844, 0.0884]], "relaxed_in": "r²SCAN+rVV10", "starting_structure": "a calculated one, made by putting other elements into a structure from the Materials Project or the Crystallography Open Database and relaxing it with the learned potential PET-OMat"}, "ground_state": {"method": "r²SCAN+rVV10", "program": "our DFT code", "energy_above_hull_meV_per_atom": 37, "magnetic_order": "antiferromagnetic"}, "notes_on_the_results": {"notes": ["The remaining notes are on the crystal's structure and ground state.", "The ground state's bands, in r²SCAN+rVV10, touch or overlap only slightly, and that functional can close a real gap."]}, "run_times": {"this_property": ["Our DFT code, r²SCAN+rVV10 single point with Bader charges (28 atoms, 108 k-points, spin-polarised): 82 s on 16 vCPUs (AMD EPYC)."]}}